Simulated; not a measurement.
{"formula": "MgSiN2", "space_group": "Pna2_1", "property": "spin–orbit splittings at the band edges", "method": {"name": "r²SCAN with spin–orbit coupling", "program": "dft", "known_error": "In our tests on 11 semiconductors with no atom heavier than tellurium, r²SCAN's split-off energies were typically 5% under the measured ones (in Carrier and Wei, arXiv:cond-mat/0403409), while its gaps are usually too narrow, and its spin splittings have had only one test against measurement (Sakano et al., arXiv:1205.3005)."}, "notes": ["The bands, and so the gap, were made self-consistent with spin–orbit coupling, with no atom moved.", "Coordinates of k are in the reciprocal axes of the conventional cell.", "The remaining notes are on the crystal's structure and ground state.", "The gap in r²SCAN is typically 20 to 30% too narrow, by our tests."], "caution": "The crystal's structure or ground state is in some doubt; see the notes after the results.", "values": {"r²SCAN_gap_without_the_coupling_eV": 4.76, "r²SCAN_gap_with_the_coupling_eV": 4.76, "valence_top_at": "zone-boundary point k = (0, 0.5, 0.5)", "conduction_bottom_at": "Γ", "valence_spin_splitting_meV": 0, "conduction_spin_splitting_meV": 0, "conduction_spin_splitting_coefficient_α_eV_Å": "under 0.05"}, "measured": ["Measured: band gap 5.6 eV (X-ray emission and absorption).", "Measured: band gap 5.6 eV (wurtzite-type superstructure, orthorhombic, powder, X-ray absorption and emission spectroscopy)."], "structure": {"cell": {"a": 5.271, "b": 6.454, "c": 4.985}, "sites": [["Mg", "4a", 0.0846, 0.1228, 0], ["Si", "4a", 0.0701, 0.6255, 0.0124], ["N", "4a", 0.0484, 0.5953, 0.3594], ["N", "4a", 0.1094, 0.1557, 0.423]], "relaxed_in": "r²SCAN", "starting_structure": "a calculated one from the Materials Project"}, "ground_state": {"method": "r²SCAN", "program": "dft", "energy_above_hull_meV_per_atom": 0, "magnetic_order": "none"}, "notes_on_the_results": {"notes": ["Without the coupling, neither edge is a threefold level that lies clear of the other bands, so no split-off energy is given.", "Spins at the valence edge: the band's two branches lie within 1 meV of each other. At the zone-boundary point k = (0, 0.5, 0.5) the level is fourfold, or nearly, so no one Rashba coefficient describes it.", "Spins at the conduction edge: the band's two branches lie within 1 meV of each other. Near Γ they have no splitting that is linear in k, or one with a coefficient under 0.05 eV Å.", "The remaining notes are on the crystal's structure and ground state.", "Learned potentials relaxed some other structures of this formula and put them higher, and DFT didn't calculate them, so one may still be lower."]}, "run_times": {"this_property": ["r²SCAN+SOC single point with band energies (16 atoms, 72 k-points, with a search for the band edges): 2.0 min on 16 vCPUs (Intel Xeon)."]}}